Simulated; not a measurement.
{"formula": "SrCa3V4O12", "space_group": "Pm", "property": "magnetic ground state among collinear orders", "method": {"name": "r²SCAN+U (U = 1 eV on V)", "program": "dft", "known_error": "On oxides and halides with a U in our tests, it told rightly whether a magnet has a net moment or is an antiferromagnet in 158 of 184, missed measured ordered moments by 0.3 μB on average, and gave an order to 10 of 11 that really have none. Its competing phases and elements may have used one too. Put on one zero, their energies agreed within 0.13 meV per atom in nine of ten, but about one magnetic run in fifty ended in another state."}, "notes": ["The moments are spins alone, and a site's is that within a sphere whose radius is about 0.4 of its atom's shortest bond.", "A label such as V1 counts that element's sites, in the structure's order.", "A U can give moments to a compound with one d electron that really has none, as it does the metal SrVO₃, and VO₂, whose ions really pair."], "caution": "Some of these results are doubtful; see the notes after them.", "structure": {"cell": {"a": 5.313, "b": 7.741, "c": 5.336, "beta": 90.1}, "sites": [["Sr", "1a", 0.0023, 0, -0.0004], ["Ca", "1a", 0.491, 0, 0.5027], ["Ca", "1b", 0.0506, 0.5, 0.0054], ["Ca", "1b", 0.5456, 0.5, 0.5043], ["V", "2c", 0.0192, 0.2525, 0.5052], ["V", "2c", 0.5206, 0.2531, 0.0031], ["O", "1a", 0.042, 0, 0.463], ["O", "1a", 0.5144, 0, 0.0616], ["O", "1b", 0.518, 0.5, 0.9422], ["O", "1b", 0.9982, 0.5, 0.562], ["O", "2c", 0.2447, 0.2346, 0.7909], ["O", "2c", 0.294, 0.2843, 0.2927], ["O", "2c", 0.738, 0.2193, 0.7022], ["O", "2c", 0.7968, 0.2789, 0.2058]], "relaxed_in": "r²SCAN+U (U = 1 eV on V)", "starting_structure": "a calculated one from the Materials Project"}, "values": {"magnetic_order": "antiferromagnetic", "kind_of_order_is_decided_in_this_method": true, "net_moment_μB_per_formula_unit": 0.0, "site_moments_μB": {"V1": [0.74, -0.74], "V2": [0.75, -0.75], "O5": [0.04, -0.04], "O6": [0.03, -0.03], "O7": [0.04, -0.04], "O8": [0.04, -0.04]}, "list_of_orders": [{"order": "the ground state's order (spins opposed in none of the V1–V2 pairs at 3.76 Å, all of the V2–V2 pairs at 3.81 Å, all of the V1–V1 pairs at 3.82 Å, all at 3.89 Å and none at 5.34 Å)", "energy_meV_per_magnetic_atom": -31}, {"order": "spins opposed in 2/3 of the V1–V2 pairs at 3.76 Å, all of the V2–V2 pairs at 3.81 Å, all of the V1–V1 pairs at 3.82 Å, all at 3.89 Å and all at 5.34 Å", "energy_meV_per_magnetic_atom": -23}, {"order": "spins opposed in 1/3 of the V1–V2 pairs at 3.76 Å, all of the V2–V2 pairs at 3.81 Å, all of the V1–V1 pairs at 3.82 Å, all at 3.89 Å and all at 5.34 Å", "energy_meV_per_magnetic_atom": -22}, {"order": "spins opposed in all of the V1–V2 pairs at 3.76 Å, all of the V2–V2 pairs at 3.81 Å, all of the V1–V1 pairs at 3.82 Å, all at 3.89 Å and none at 5.34 Å", "energy_meV_per_magnetic_atom": -13.4}, {"order": "parallel spins", "energy_meV_per_magnetic_atom": 0}]}, "ground_state": {"method": "r²SCAN+U", "program": "dft", "energy_above_hull_meV_per_atom": 20}, "notes_on_the_results": {"notes": ["By their coarse meshes of k-points, the list's energies can be several meV off.", "Spins are parallel out to 3.78 Å, and opposed in all of the V2–V2 pairs at 3.82 Å and in all of the V1–V1 pairs at 3.83 Å. The spins form alternating (010) layers, 3.9 Å apart. The pairs that O bridges at over 140° are V–O–V at 3.76 Å (155 to 163°) and 3.78 Å (160°), all parallel; and V–O–V at 3.83 Å (161°) and 3.91 Å (162 to 165°), all opposed.", "This is the lowest state found from 35 collinear starts. The list's distances and energies, per V, are from rougher runs with fewer k-points, on the structure relaxed from parallel spins. With the two compared states relaxed and with the full k-points, this state lies 35 meV per V below parallel spins. The list leaves out further states, from −22 up. In the list, the state at 0 is a metal.", "The electrons with a U may settle in several states, and this is the lowest that a search found in this cell."]}}